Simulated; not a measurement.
{"formula": "Y8CSe3S4", "space_group": "R-3m", "property": "orbital make-up of the electronic states", "method": {"name": "r²SCAN, with Löwdin's projections of the states", "program": "our DFT code", "known_error": "In our tests on 61 crystals, our DFT code and VASP agreed within 0.05 eV on a centre and 1 point on a share nine times in ten, but another choice of orbitals often changes a share by 10 to 60% of itself, and typically moves a centre by 0.1 eV, or by 0.3 for an early metal's d and 0.7 for a metal's p."}, "notes": ["Our DFT code projects the states on free atoms' orbitals, made orthogonal by Löwdin's method, and our own script averages over energy, so counts and shares are approximate.", "A shell's centre is the mean energy of the middle 80% of its filled states, over all its element's atoms, and its marks are the means around their 10% and 90% points. Its count includes its share of the bonds, so a formally empty shell has one too.", "Energies are from the Fermi level, and states are counted down to −17 eV. A shell may have gaps between its marks, so its centre is a mean and needn't be a level. Weight in a distant band can pull a mark far out, and the centre too.", "Densities of states are of both spins, and are converged to about 5%, except beside narrow peaks and in dips. Those at the Fermi level are averaged over about 0.1 eV, so beside a steep edge they take in its tail.", "The rest of the states lies in shells that aren't named, such as most elements' outer s, or in no orbital, as between the atoms. Most metals' empty p shells aren't projected on, so their neighbours' counts and shares take in part of that weight.", "The d shell of Y is wide enough to take in part of the neighbours' states, so its weight in the filled states and at the Fermi level can be too high.", "These states are calculated without spin–orbit coupling, which would split Se 4p."], "values": {"filled_shells": {"Y 4d": {"electrons_per_atom": 2.1, "centre_eV": null, "lower_mark_eV": null, "upper_mark_eV": -0.4}, "C 2p": {"electrons_per_atom": 3.4, "centre_eV": -2.62, "lower_mark_eV": -3.0, "upper_mark_eV": -2.4}, "Se 4p": {"electrons_per_atom": 4.6, "centre_eV": -5.08, "lower_mark_eV": -6.3, "upper_mark_eV": -4.0}, "S 3p": {"electrons_per_atom": 4.7, "centre_eV": -5.3, "lower_mark_eV": -6.5, "upper_mark_eV": -3.9}}, "states_at_the_fermi_level_per_eV_per_atom": 0.4, "mean_states_per_eV_per_atom_in_ranges_from_the_fermi_level": {"−1.5 to 0 eV": 0.23, "−0.3 to 0 eV": 0.3, "0 to 0.3 eV": 0.37, "0 to 1.5 eV": 0.51}, "shares_at_the_fermi_level_percent": {"Y 4d": 84, "S 3p": 5, "Se 4p": 4, "C 2p": 1, "the rest": 7}, "states_at_the_fermi_level_per_eV_per_atom_of_its_element": {"Y 4d": 0.68, "C 2p": 0.078, "Se 4p": 0.078, "S 3p": 0.073}}, "structure": {"cell": {"a": 7.93, "c": 19.172}, "sites": [["Y", "6c", 0, 0, 0.2431], ["Y", "18h", 0.149, 0.851, 0.0795], ["C", "3a", 0, 0, 0], ["Se", "9e", 0.5, 0, 0], ["S", "3b", 0, 0, 0.5], ["S", "9d", 0.5, 0, 0.5]], "relaxed_in": "r²SCAN", "starting_structure": "a calculated one from the Alexandria database"}, "ground_state": {"method": "r²SCAN", "program": "our DFT code", "energy_above_hull_meV_per_atom": 26, "magnetic_order": "none"}, "notes_on_the_results": {"notes": ["Part of Y 4d lies far down, among the s bands, which pull its lower mark down to −11.0 eV, and can pull its centre too, which comes out at −3.92 eV, so neither is given as a value.", "Within 1.5 eV of the Fermi level the density of states, per eV and atom and averaged over about 0.1 eV, is highest (0.79) at +1.25 eV. Within 1.5 eV of the Fermi level it is lowest (0.11) at the lower end of that range."]}, "run_times": {"this_property": ["Our DFT code, r²SCAN single point with density of states (16 atoms, 6×6×6 k-mesh, 10×10×10 k-mesh for the density of states): 32 s on 16 vCPUs (AMD EPYC)."]}}